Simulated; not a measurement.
{"formula": "BiMnGeO5", "space_group": "C2/c", "property": "magnetic ordering temperature, exchange couplings and magnons", "method": {"name": "r²SCAN+U (U = 1.7 eV on Mn) fit to collinear orders' energies, with a classical Monte Carlo", "program": "The DFT code and UppASD 6.0.2", "known_error": "On oxides and fluorides with a U it was mostly too low, and came within a quarter of the measured ordering temperature for 7 of 9 in our first test but only 1 of 11 in a second, where it gave 0.1 to 2 times the measured one, and it was far too high for a ferromagnetic iodide."}, "notes": ["The couplings are from the energies of collinear orders, with the relaxed crystal held. 16 runs were made, in cells of up to 32 atoms. The k-meshes have 24 to 48 points.", "The magnons are from linear spin-wave theory without anisotropy.", "The Curie–Weiss temperature is much rougher than an ordering temperature, and can have the wrong sign where couplings compete.", "A coupling's neighbours are the number of such pairs that an atom of its first site has, on average.", "With the same couplings, quantum spins S would have mean-field and Curie–Weiss temperatures (S + 1)/S times as large as these classical ones.", "With a U the couplings and magnons may still be too strong. Classical spins order too low, which can hide that in the temperature.", "The values leave out spin–orbit coupling.", "The remaining notes are on the crystal's structure and ground state.", "In our tests on oxides, the gap in r²SCAN with a U missed measured ones by 0.5 eV on average, and was about as often too wide as too narrow.", "r²SCAN+U can choose the wrong magnetic order, or give one to a crystal that really has none."], "structure": {"cell": {"a": 6.609, "b": 9.536, "c": 6.959, "beta": 113.32}, "sites": [["Bi", "4e", 0, 0.3063, 0.25], ["Mn", "4a", 0, 0, 0], ["Ge", "4e", 0, 0.6619, 0.25], ["O", "4e", 0, 0.0797, 0.25], ["O", "8f", 0.1079, 0.2287, 0.6084], ["O", "8f", 0.1966, 0.4447, 0.9354]], "relaxed_in": "r²SCAN+U (U = 1.7 eV on Mn)", "starting_structure": "a calculated one from the Alexandria database"}, "values": {"neel_temperature_K": 31, "mean_field_temperature_K": 55, "curie_weiss_temperature_K": 35, "model_keeps_the_order": true, "magnon_bandwidth_meV": 13, "fastest_magnon_speed_km_per_s": 1.6, "slowest_magnon_speed_km_per_s": 0.74, "mean_spins_with_what_they_induce_μB": {"Mn": 4.0}, "chief_couplings": [{"pair": "Mn–Mn", "distance_Å": 3.48, "neighbours": 2, "spins": "parallel", "J_meV": 5.39}, {"pair": "Mn–Mn", "distance_Å": 5.8, "neighbours": 2, "spins": "opposed", "J_meV": 0.39}, {"pair": "Mn–Mn", "distance_Å": 5.8, "neighbours": 2, "spins": "opposed", "J_meV": -0.2}, {"pair": "Mn–Mn", "distance_Å": 6.05, "neighbours": 4, "spins": "opposed", "J_meV": -0.75}, {"pair": "Mn–Mn", "distance_Å": 6.13, "neighbours": 2, "spins": "parallel", "J_meV": 0.22}, {"pair": "Mn–Mn", "distance_Å": 6.96, "neighbours": 2, "spins": "parallel", "J_meV": 0.2}]}, "ground_state": {"method": "r²SCAN+U", "program": "dft", "energy_above_hull_meV_per_atom": 16, "magnetic_order": "antiferromagnetic"}, "notes_on_the_results": {"notes": ["They are fitted to E = −Σ J e·e over pairs of unit vectors, so a positive J favours parallel spins. There are 7 couplings, out to 7.0 Å, which take in those of longer bonds. Of the couplings, 1 is too small to tell from none, and taken as none. The fit misses the energies by 0.06 meV per spin, where those energies span 14 meV per spin.", "All of one atom's couplings add up to: Mn +14.2 meV. In such a sum each counts as positive where it favours this order. In the model, parallel spins lie 2.6 meV per spin above this order, with the structure held.", "In the model this order is stable against every small turn, so no spiral, canting or other order lies lower."]}, "run_times": {"this_property": ["r²SCAN+U single point, 15 runs (spin-polarised): from 11 s to 20 s (both of those: 32 atoms, 24 k-points) on 16 vCPUs (AMD EPYC), summing to 3.7 min.", "r²SCAN+U single point (16 atoms, 48 k-points, spin-polarised): 13 s on 4 vCPUs (AMD EPYC).", "UppASD, classical Heisenberg Monte Carlo temperature scan with the model's ground state and spin waves (4 spins and 28 couplings per cell, supercells of some thousands of spins): 18 s on 16 vCPUs (Intel Xeon).", "Together these used 65 vCPU-minutes."]}}